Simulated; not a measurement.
{"material": "amorphous As₃₄Si₁₁Se₃₅.₂Te₁₉.₈", "family": "chalcogenide glasses", "design": {"Ge": 0, "As": 34, "Sb": 0, "Si": 11, "Ga": 0, "chalcogens": {"Se": 64, "Te": 36}}, "nominal_atomic_percent": {"As": 34, "Si": 11, "Se": 35.2, "Te": 19.8}, "method": "A learned potential (a NEP fitted to r²SCAN-D3) cooled 16 melts of about 400 atoms from 1400 K at 0.5 K/ps in LAMMPS. The melts were cooled under 0.1 GPa, which was then released. The densities and neighbours are the potential's, at 300 K, over the 16 that stayed amorphous. The mean coordination counts an atom's neighbours, which lie within 1.18 times the sum of the covalent radii. The neighbours are counted in the same way. The rest are means over small cells, which the potential quenched faster. r²SCAN-D3 in the DFT code relaxed the atoms without spin, in a cell whose volume the potential had set, and HSE06 was run on the result. A gap lies between a cell's highest filled and lowest empty levels at Γ. The gap without tail states leaves about four orbitals per hundred atoms out of each band. The formation energy is from the elements' crystals, with no correction. The quench is many orders of magnitude faster than any real melt's, and the glass has no hydrogen or pores, so a deposited film may be denser or lighter. This composition may crystallise or unmix when it is really melted. In tests r²SCAN-D3 lowered the potential's resting cells by 20 to 75 meV/atom, so the potential's structures are approximate.", "check_against_measurements": {"summary": "This method's density was compared with 44 bulk chalcogenide glasses. It was 5% low on average and 12% low at worst, and a change between any two was off by 4.4% (root mean square). Between like glasses of one series it did no better than keeping the volume of an atom constant. The error follows the composition, for a reason that is unchecked. Ge–As–Se glasses with at most 25% Ge and at least 60% Se were 6 to 10% too light and GeS₂ 12%, while selenides with 33 to 40% Ge were within 2%, glasses with Ga within about 3%, and tellurides 0 to 5% too light. The number density is the same quantity over the known mean mass, so it has the same errors. No deposited film was compared, and nor was any gap, formation energy or coordination number.", "properties": {"density": {"bar": "met", "least_change_taken_as_resolved": "13%"}, "number density": {"bar": "met", "least_change_taken_as_resolved": "13%"}}}, "density_g_per_cm3": {"mean": 4.225, "standard_error": 0.012}, "atoms_per_nm3": {"mean": 31.169, "standard_error": 0.088}, "mean_coordination": {"mean": 2.585, "standard_error": 0.003}, "formation_energy_ev_per_atom": {"mean": -0.073, "standard_error": 0.005}, "r2scan_gap_ev": {"mean": 1.092, "standard_error": 0.048}, "r2scan_gap_without_tail_states_ev": {"mean": 1.55, "standard_error": 0.034}, "hse06_gap_ev": {"mean": 1.516, "standard_error": 0.045}, "hse06_gap_without_tail_states_ev": {"mean": 2.008, "standard_error": 0.034}, "each_glass_density_g_per_cm3": [4.319, 4.17, 4.277, 4.243, 4.26, 4.24, 4.211, 4.208, 4.201, 4.226, 4.187, 4.275, 4.13, 4.262, 4.196, 4.189], "neighbours": {"As": {"As": {"number": 1.256, "distance_angstrom": 2.512}, "Si": {"number": 0.05, "distance_angstrom": 2.403}, "Se": {"number": 0.875, "distance_angstrom": 2.433}, "Te": {"number": 0.844, "distance_angstrom": 2.66}}, "Si": {"As": {"number": 0.153, "distance_angstrom": 2.403}, "Si": {"number": 0.003, "distance_angstrom": 2.317}, "Se": {"number": 3.58, "distance_angstrom": 2.295}, "Te": {"number": 0.264, "distance_angstrom": 2.53}}, "Se": {"As": {"number": 0.846, "distance_angstrom": 2.433}, "Si": {"number": 1.119, "distance_angstrom": 2.295}, "Se": {"number": 0.004, "distance_angstrom": 2.428}, "Te": {"number": 0.031, "distance_angstrom": 2.626}}, "Te": {"As": {"number": 1.449, "distance_angstrom": 2.66}, "Si": {"number": 0.147, "distance_angstrom": 2.53}, "Se": {"number": 0.055, "distance_angstrom": 2.626}, "Te": {"number": 0.436, "distance_angstrom": 2.815}}}, "small_cells": {"asked": 6, "relaxed": 6, "with_hse06": 6, "whose_relaxation_ended_early": 0, "with_crystalline_order": 0}, "run_times": ["a learned potential's quench at 0.5 K/ps in LAMMPS, 4 melts to a run, 4 runs (399 to 400 atoms): 5,263 to 6,091 s each on 4 vCPUs (AMD EPYC).", "a learned potential's quench of 6 small cells in LAMMPS (82 atoms): 236 s on 4 vCPUs (AMD EPYC).", "r²SCAN-D3 relaxation, 6 runs (82 to 83 atoms): 113 to 264 s each on 16 vCPUs (AMD EPYC, Intel Xeon).", "r²SCAN-D3 single point, 6 runs (82 to 83 atoms): 13 to 36 s each on 16 vCPUs (AMD EPYC, Intel Xeon).", "HSE06 single point, 6 runs (82 to 83 atoms): 33 to 57 s each on 16 vCPUs (AMD EPYC, Intel Xeon)."]}